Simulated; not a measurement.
{"formula": "TbCo6Ge6", "space_group": "P6/mmm", "property": "optical response and colour of a metal", "method": {"name": "r²SCAN", "program": "our DFT code", "known_error": "In our tests on 21 metals, its reflectance near 633 nm missed the measured one by 4 percentage points in the median, but by 19 to 28 in copper, TiN and AuAl₂, and in an earlier test by 38 in VN."}, "notes": ["The spectrum is that of independent particles, without local fields or spin–orbit coupling. The free electrons' damping isn't calculated, but taken as 0.1 eV. The transitions between bands are smeared by 0.1 eV, and their lifetimes, which would smooth peaks and dips, are left out.", "A reflectance is a flat surface's at normal incidence, and the colour is that of its mirror reflection in daylight. They and ε are means over polarisations. The film is free-standing and has that mean ε, and the sunlight is AM1.5G. The sphere is far smaller than the wavelength, and a value for a range is a mean over photon energy.", "These are the figures of the magnetic order that is given, and can change much with that order. The plasma energy and colour can be far off if the moments are false. Its magnetic order, with its orbitals, has less symmetry than the structure, and so adds to any difference between polarisations. Domains, or warmth, would average that part out. The 4f electrons of Tb are held in the core, so every transition from or to them is missing.", "The lowest plasmon is taken as the first energy at which ε₁ rises through zero with an ε₂ under 2, or under 5 if that zero is sharp. The strongest peak of energy loss can lie far higher. Over 8 eV ε₁ often grazes zero, so the plasmon can be many eV wide, and another zero could have counted. Its energy hasn't been tested against measurement.", "The remaining notes are on the crystal's structure and ground state.", "A real form can lie above another if it is made at high pressure or temperature. DFT can also misrank two forms, as r²SCAN puts rutile above anatase, and hcp Co above bcc.", "Tb is calculated as trivalent, with its 4f electrons held in the core, so their moment and levels are left out. Its PAW file is pslibrary's, regenerated with an added f projector that was set by agreement with VASP.", "r²SCAN puts the magnetic metals Cr, Fe and Co too low in energy beside many of their compounds, so one that has been made can seem unstable, most of all where that element is among its competing phases.", "A non-collinear magnetic order, of which none was calculated, may be lower.", "r²SCAN can give a metal moments that are too large, or that the real one lacks, and can choose the wrong order."], "caution": "The crystal's structure or ground state is in some doubt; see the notes after the results.", "values": {"unscreened_plasma_energy_of_free_electrons_eV": 2.13, "polarisation_of_plasmon_and_onset": "along c", "lowest_plasmon_eV": 19.0, "interband_onset_eV": null, "reflectance_percent": {"450 nm": 47, "550 nm": 47, "633 nm": 47, "650 nm": 46}, "permittivity_at_633_nm": {"ε1": 6.8, "ε2": 17}, "interband_ε2": {"0.5 eV": 62, "0.75 eV": 57, "1 eV": 39, "1.25 eV": 30, "1.5 eV": 24, "2 eV": 17, "3 eV": 14, "5 eV": 14}, "colour_CIELAB": {"L*": 74, "a*": -1, "b*": 1, "C*": 1}, "sunlight_absorbed_by_an_opaque_piece_percent": 46, "daylight_through_a_10_nm_film_percent": 25, "width_of_hyperbolic_range_eV": null, "absorption_of_a_small_sphere_in_water_um2_per_um3": {"400 to 700 nm": 12, "700 to 1350 nm": 4.7}, "mean_interband_ε2_from_800_to_2500_nm": 43}, "structure": {"cell": {"a": 5.074, "c": 7.79}, "sites": [["Tb", "1a", 0, 0, 0], ["Co", "6i", 0.5, 0, 0.2513], ["Ge", "2c", "1/3", "2/3", 0], ["Ge", "2d", "1/3", "2/3", 0.5], ["Ge", "2e", 0, 0, 0.3458]], "relaxed_in": "r²SCAN", "starting_structure": "a calculated one from the Materials Project"}, "ground_state": {"method": "r²SCAN", "program": "our DFT code", "energy_above_hull_meV_per_atom": 85, "magnetic_order_without_4f_moments": "antiferromagnetic"}, "notes_on_the_results": {"notes": ["The free electrons' plasma energy is 2.13 eV (1.7 across c and 2.8 along c). The plasmon is given for light polarised along c, where the crystal conducts best. That polarisation's ε₁ first rises through zero at 0.22 eV, but with an ε₂ of 98 that is too damped to count as a plasmon. The lowest zero that is sharp, or has little loss, is the plasmon at 19.00 eV.", "Up to 8 eV, the mean ε₂ of the transitions between bands has a local peak of 73 at 0.6 eV. For light polarised along c, the ε₂ of the transitions between bands is already over 1 at 0.3 eV, the lowest energy that is looked at, so no onset is given. A clear window, in which it stays under 1 just above the plasmon, is looked for only where the plasmon lies under 5 eV.", "At 633 nm, depending on the polarisation, it reflects 44% across c and 51% along c, a contrast of 8 points by the unrounded values.", "The absorption of a small sphere of it in water has no strong, clear peak between 0.5 and 5 eV, but rises to 36 μm² per μm³ by 5 eV. The sphere's plasmon needs ε₁ near −3.5 and a small ε₂.", "From 0.65 eV to 1.85 eV, ε₁ is negative for one polarisation and positive for another, and that is the widest of several such stretches. But to count as hyperbolic it has to be larger in size than ε₂ in both, and no such range is 0.05 eV wide. Within that stretch it comes nearest at 0.96 eV, where ε is 22 + 35i across c and −32 + 56i along c.", "The order of its spins splits polarisations that the structure makes alike, so its contrast between polarisations and any hyperbolic range may owe something to that order, and aren't given as values.", "The remaining notes are on the crystal's structure and ground state.", "Another structure of this formula, one built by analogy with a form of TbFe₆Ge₆, in space group Cmc2_1, lies 6 meV per atom below the crystal."]}, "run_times": {"this_property": ["Our DFT code, r²SCAN single point with independent-particle optics (13 atoms, 800 k-points, 90 empty bands, spin-polarised): 84 min on 16 vCPUs (AMD EPYC)."]}}